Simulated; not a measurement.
{"formula": "BaB2Se4", "space_group": "Cc", "property": "point defect", "of": {"defect": "La on Ba's site"}, "method": {"name": "HSE06 supercell at one k-point, with the atoms held where r²SCAN+rVV10 left them after a search in PBEsol, and corrected for its size", "program": "VASP 6.6.1, with our DFT code for the band gap and the permittivities, and pydefect 0.10.1 for the correction"}, "notes": ["Charges from +1 to −1 were calculated, in a supercell of 56 atoms whose images lie 11.7 Å apart. There, at one mean-value k-point, away from Γ, VASP relaxed eleven defect structures with PBEsol, and then, with r²SCAN+rVV10, the best at each charge that the defect held. A relaxation stops, often at its first step in the second functional, once it is predicted to gain under 4 meV more in the first or 8 meV in the second, and that gain is counted. One that runs out of steps may have up to 50 meV left. The size correction (after Kumagai and Oba) uses a static permittivity of 9.0 to 10.7 by axis.", "VASP then ran HSE06 on four of the defect's structures and on the perfect cell, with the atoms held. Those are the states that were stable in r²SCAN or might become so, with any other spin that lay lowest in PBEsol but that neither of the two could hold, and the hybrid hasn't tested any other charge. The valence-band top is the perfect cell's highest level, moved by r²SCAN's step from its k-point to the true top, and the gap of 2.9 eV is HSE06's by our DFT code.", "Where La has a partly filled d or f shell, its levels are less sure, since its structures and spins come from semilocal functionals, and a hybrid too can misplace such a shell.", "Only the nearest neighbours are listed, so longer bonds may be left out.", "The remaining notes are on the crystal's structure and ground state.", "The gap in r²SCAN+rVV10 is typically 20 to 30% too narrow, by our tests."], "caution": "Some of these results are doubtful; see the notes after them.", "values": {"host_band_gap_eV": 2.92, "stable_charges": null, "transition_levels": [{"charges": "+1/0", "above_valence_band_eV": null, "below_conduction_band_eV": null}, {"charges": "0/-1", "above_valence_band_eV": null, "below_conduction_band_eV": null}]}, "structure": {"cell": {"a": 6.927, "b": 16.517, "c": 6.38, "beta": 112.34}, "sites": [["Ba", "4a", 0, 0.1556, 0], ["B", "4a", 0.0821, 0.4798, 0.9101], ["B", "4a", 0.3109, 0.1352, 0.588], ["Se", "4a", 0.105, 0.2191, 0.5301], ["Se", "4a", 0.2712, 0.4854, 0.7311], ["Se", "4a", 0.3088, 0.0475, 0.7906], ["Se", "4a", 0.4904, 0.1399, 0.4133]], "relaxed_in": "r²SCAN+rVV10", "starting_structure": "a guess, made by putting other elements into another crystal's structure, and relaxing or resizing it with learned potentials"}, "ground_state": {"method": "r²SCAN+rVV10", "program": "our DFT code", "energy_above_hull_meV_per_atom": 0, "magnetic_order": "none"}, "notes_on_the_results": {"notes": ["The study in r²SCAN has these doubts. At a charge of 0 the electron settles on La, whose empty 4f levels r²SCAN puts too low, so that charge's energy and levels aren't settled. Whether a charge more negative than 0 is stable isn't known, since that turns on an energy that this method can't give. The hybrid ran only on its structures, so a level beside a charge of 0 isn't settled here either.", "As the Fermi level rises through the gap, the defect's charge seems to go from +1 to 0, then −1. (+1/0) isn't settled, and came out 2.22 eV above the valence-band top and 0.70 eV below the conduction-band bottom. (0/−1) isn't settled, and came out 2.49 eV above the valence-band top and 0.43 eV below the conduction-band bottom.", "Counting from the valence-band top, the study from r²SCAN+rVV10's energies, in the same gap, has (+1/0) at 2.05 eV; (0/−1) unsettled at 2.59 eV. That study's energy at a charge of 0 isn't plain r²SCAN's, whose self-interaction tends to spread a carrier. The trapped electron's energy is taken from its orbital, as calculated in the same structure without that carrier. Not all of that study's levels are settled.", "At a charge of +1, it has 9 Se at 3.07 to 4.03 Å and 4 B at 3.36 to 3.96 Å, where Ba had 10 Se at 3.35 to 4.06 Å and 4 B at 3.56 to 4.00 Å (of which 1 Se is now 4.27 Å away). At a charge of 0, with one unpaired electron and 73% of the atoms' spin on one La and one B, it has 3 B at 2.81 to 3.90 Å and 7 Se at 2.97 to 3.40 Å, where Ba had 10 Se at 3.35 to 4.06 Å and 4 B at 3.56 to 4.00 Å (of which 1 B is now 4.35 Å away and 3 Se are now 3.72 to 4.78 Å away), and lies 0.7 Å off the site. At a charge of −1, it has 3 B at 2.51 to 3.97 Å and 7 Se at 2.95 to 3.54 Å, where Ba had 10 Se at 3.35 to 4.06 Å and 4 B at 3.56 to 4.00 Å (of which 1 B is now 4.44 Å away and 3 Se are now 3.76 to 4.87 Å away), and lies 0.8 Å off the site.", "With self-interaction taken out, the study in r²SCAN traps an electron 0.88 eV from the conduction-band bottom, at a charge of 0. Methods can differ by half an eV or more on such a carrier, even on one structure.", "HSE06 often makes so wide a gap too narrow, by a few tenths of an eV or, in the widest, by over 2 eV, so levels may lie further from one edge or both than is given, and one just inside the true gap may be missed."], "on_the_method": {"known_error": "Twenty donors' levels were 0.13 eV from measured ones on average, but the eight deeper than 0.1 eV were 0.3 off and the worst 1.2."}}, "run_times": {"this_property": ["Our DFT code, r²SCAN single point, 2 runs (14 atoms): 16 s (32 k-points) and 33 s (120 k-points) on 4 vCPUs (AMD EPYC).", "Our DFT code, r²SCAN single point with band energies (14 atoms, 32 k-points, bands at 80 k-points): 21 s on 16 vCPUs (AMD EPYC).", "Our DFT code, r²SCAN single point with band energies, 2 runs (14 atoms, 32 k-points): 22 s (bands at 15 k-points) and 26 s (bands at 25 k-points) on 4 vCPUs (AMD EPYC).", "Our DFT code, HSE06 single point with band energies (14 atoms, 32 k-points, bands at 3 k-points): 2.9 min on 16 vCPUs (AMD EPYC).", "Our DFT code, r²SCAN single point with band energies (14 atoms, 60 k-points, bands at 4 k-points): 22 s on 4 vCPUs (AMD EPYC).", "Our DFT code, r²SCAN DFPT Γ-point phonons, permittivity and Born charges with their ground state (14 atoms, 48 k-points, further k-points of its own for the field's response): 75 s on 16 vCPUs (AMD EPYC).", "pydefect, finite-size charge corrections, 20 runs: 2 to 3 s each on 4 vCPUs, summing to 45 s.", "Its runs, timed or not, include those on the perfect crystal, and the semilocal search for the defect's structures."]}}